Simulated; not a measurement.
{"formula": "Rb6Te2O9", "space_group": "C2/c", "property": "dielectric response", "method": {"name": "r²SCAN perturbation theory, at 0 K", "program": "dft", "known_error": "In our tests against measurements, in r²SCAN, electronic permittivities of main-group and closed-shell compounds were typically 4% too high (65 crystals), and static ones under 20 were 4% off (85, mostly measured at room temperature)."}, "notes": ["The indices and the reflectance, at normal incidence, hold well below the gap and above the vibrations, and the polarisability is by Clausius and Mossotti's relation. A single permittivity is a mean over directions, and the single index and the reflectance follow from the mean electronic permittivity. The principal indices are listed lowest first, and the birefringence is their spread.", "Tensors have x along a and y in the plane of a and b, and a Born tensor is that of the atom at its site's listed position, with a row for each direction of the field. An element's sites are numbered in the structure's order.", "The listed frequencies are harmonic, at Γ and transverse, with each degenerate set given once. Stability away from Γ wasn't calculated.", "The values leave out spin–orbit coupling.", "The remaining notes are on the crystal's structure and ground state.", "The gap in r²SCAN is typically 20 to 30% too narrow, by our tests."], "structure": {"cell": {"a": 12.056, "b": 12.694, "c": 11.035, "beta": 123.1}, "sites": [["Rb", "8f", 0.1275, 0.1502, 0.4752], ["Rb", "8f", 0.132, 0.3975, 0.0291], ["Rb", "8f", 0.2201, 0.3614, 0.7619], ["Te", "4e", 0, 0.3759, 0.25], ["Te", "4e", 0, 0.8965, 0.25], ["O", "4e", 0, 0.5247, 0.25], ["O", "8f", 0.0998, 0.3786, 0.4584], ["O", "8f", 0.1024, 0.0191, 0.7154], ["O", "8f", 0.1059, 0.1858, 0.9078], ["O", "8f", 0.132, 0.2926, 0.256]], "relaxed_in": "r²SCAN", "starting_structure": "a calculated one from the Materials Project"}, "values": {"static_permittivity": 7.54, "electronic_permittivity": 2.65, "ionic_permittivity": 4.88, "refractive_index": 1.63, "principal_refractive_indices": [1.617, 1.632, 1.639], "birefringence": 0.022, "reflectance_below_the_gap": 0.057, "electronic_polarisability_Å3_per_formula_unit": 30.0, "static_permittivity_tensor": [[7.68, 0, -0.67], [0, 6.8, 0], [-0.67, 0, 8.13]], "electronic_permittivity_tensor": [[2.62, 0, 0.02], [0, 2.66, 0], [0.02, 0, 2.68]], "born_charges_e": [{"site": "Rb1", "mean": 1.17, "tensor": [[1.14, 0.05, 0.13], [0.03, 1.19, -0.06], [0.13, -0.09, 1.19]]}, {"site": "Rb2", "mean": 1.2, "tensor": [[1.22, 0.1, -0.05], [0.05, 1.21, -0.21], [-0.08, -0.15, 1.18]]}, {"site": "Rb3", "mean": 1.33, "tensor": [[1.37, -0.12, -0.03], [-0.16, 1.28, 0], [-0.04, -0.09, 1.33]]}, {"site": "Te1", "mean": 3.59, "tensor": [[3.01, 0, 0.01], [0, 3.32, 0], [-0.02, 0, 4.43]]}, {"site": "Te2", "mean": 3.03, "tensor": [[3.09, 0, 0.05], [0, 3.05, 0], [0.17, 0, 2.94]]}, {"site": "O1", "mean": -1.68, "tensor": [[-1.21, 0, 0.05], [0, -2.26, 0], [0.09, 0, -1.56]]}, {"site": "O2", "mean": -1.71, "tensor": [[-1.37, 0.09, -0.02], [0.09, -1.4, -0.09], [0.03, -0.02, -2.36]]}, {"site": "O3", "mean": -1.39, "tensor": [[-1.64, 0.34, 0.06], [0.36, -1.42, -0.07], [0.02, -0.07, -1.12]]}, {"site": "O4", "mean": -1.39, "tensor": [[-1.18, -0.05, -0.1], [-0.04, -1.38, -0.36], [-0.15, -0.37, -1.6]]}, {"site": "O5", "mean": -1.68, "tensor": [[-1.97, 0.5, -0.04], [0.49, -1.54, 0.09], [-0.03, 0.12, -1.53]]}], "infrared_active_frequencies_cm-1": [46, 46, 47, 55, 57, 62, 66, 67, 73, 74, 78, 79, 79, 82, 90, 92, 100, 105, 106, 108, 117, 117, 119, 138, 154, 163, 169, 188, 224, 248, 268, 292, 298, 299, 361, 373, 389, 398, 429, 591, 605, 673, 688, 698, 779, 791, 794, 795], "permittivity_that_each_adds": [0.43, 0.12, 0.1, 0.01, 0.39, 0.15, 0.0, 0.09, 0.08, 0.18, 0.2, 0.08, 0.03, 0.14, 0.06, 0.04, 0.2, 0.13, 0.02, 0.03, 0.23, 0.67, 0.05, 0.25, 0.23, 0.0, 0.01, 0.0, 0.0, 0.0, 0.0, 0.1, 0.13, 0.11, 0.08, 0.08, 0.15, 0.0, 0.01, 0.0, 0.08, 0.05, 0.05, 0.01, 0.0, 0.03, 0.03, 0.03], "other_optical_frequencies_cm-1": [38, 42, 52, 54, 55, 60, 62, 64, 67, 69, 71, 74, 78, 80, 83, 85, 93, 94, 95, 99, 106, 108, 110, 115, 117, 124, 130, 142, 157, 168, 187, 216, 249, 261, 296, 299, 305, 360, 371, 406, 418, 433, 565, 612, 672, 690, 698, 779, 797, 799, 807], "highest_polar_longitudinal_frequency_cm-1": 810}, "ground_state": {"method": "r²SCAN", "program": "dft", "energy_above_hull_meV_per_atom": 0, "magnetic_order": "none"}, "notes_on_the_results": {"notes": ["Of the 4.88 that the ions add to the mean permittivity, 0.67 comes from the vibration at 117 cm⁻¹ (kinetic energy 40% Rb, 33% Te and 27% O), 0.43 from that at 46 cm⁻¹ (37% Rb, 33% O and 30% Te) and 0.39 from that at 57 cm⁻¹ (63% Rb, 25% O and 12% Te). The polar vibrations' mean frequency, weighted by what each adds and taken over inverse squares, is 80 cm⁻¹.", "The lowest optical vibration's kinetic energy is 62% O and 31% Rb, and the highest one's 85% O and 15% Te.", "The structure's symmetry forbids piezoelectricity."]}, "run_times": {"this_property": ["r²SCAN DFPT Γ-point phonons, permittivity and Born charges with their ground state (34 atoms, 3×3×3 k-mesh, further k-points of its own for the field's response): 2.3 min on 16 vCPUs (AMD EPYC)."]}}